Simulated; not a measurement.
{"material": "amorphous Co₆₅B₁₉Nb₁₆", "nominal_atomic_percent": {"B": 19.0, "Co": 65.0, "Nb": 16.0}, "how_its_cells_were_made": "The learned potential PET-OMat-S 1.0 cooled 4 melts of about 100 atoms (starting temperature 3100 to 3400 K) at 84 to 93 K/ps, with its pressure corrected to DFT's, to 45% of their starting temperature, and then to 300 K in a few ps. VASP, in r²SCAN at one k-point, with collinear spin from a ferromagnetic start, then relaxed each glass's atoms and volume at 0 K. So fast a quench leaves more disorder than a real glass has, and the composition may really crystallise or unmix.", "cell": "Number 2 of 4. One cell's values scatter about the glass's.", "atoms_in_the_cell": {"B": 19, "Co": 65, "Nb": 16}, "structure": {"method": "A learned potential's quench, relaxed in r²SCAN by VASP.", "cubic_cell_side_angstrom": 10.29, "positions_angstrom": {"B": [[1.51, 2.78, 4.46], [1.96, 6.76, 5.8], [9.11, 2.52, 7.92], [8.07, 6.22, 0.84], [2.18, 1.16, 8.82], [1.97, 8.43, 1.91], [6.55, 2.86, 9.44], [7.89, 7.99, 0.28], [9.25, 7.57, 4.57], [3.07, 9.69, 8.34], [5.76, 6.58, 7.48], [4.84, 9.83, 7.79], [2.66, 9.9, 1.29], [0.23, 6.27, 8.88], [2.22, 1.24, 2.93], [4.89, 8.23, 0.07], [6.15, 9.1, 2.68], [9.98, 10.17, 6.11], [7.47, 6.96, 7.61]], "Co": [[5.25, 2.02, 4.94], [6.87, 0.4, 3.91], [8.59, 6.31, 9.2], [9.66, 2.9, 4.58], [8.75, 1.42, 3.15], [8.37, 3.76, 9.78], [3.57, 4.08, 0.47], [5.16, 7.09, 4.16], [0.61, 6.41, 4.34], [2.7, 5.23, 4.46], [4.79, 3.08, 8.49], [4.05, 6.43, 6.18], [0.66, 8.47, 5.64], [6.33, 9.43, 0.66], [8.6, 3.92, 6.59], [3.65, 1.22, 7.43], [2.43, 1.58, 0.75], [8.88, 5.18, 4.5], [6.78, 2.42, 7.22], [1.31, 3.75, 0.81], [0.61, 2.33, 2.49], [0.01, 4.26, 8.41], [8.24, 9.12, 2.15], [6.9, 4.89, 8.28], [5.05, 4.58, 4.45], [6.36, 7.01, 9.54], [8.91, 9.82, 10.21], [4.03, 10.13, 10.05], [2.48, 9.65, 3.43], [9.88, 8.36, 8.31], [0.73, 4.44, 5.56], [8.42, 1.28, 5.89], [2.84, 7.52, 4.0], [7.94, 1.44, 9.03], [9.48, 0.29, 7.96], [1.87, 5.6, 9.76], [3.01, 1.19, 4.93], [2.71, 8.08, 0.06], [5.9, 8.25, 6.3], [9.07, 9.66, 4.3], [8.92, 6.69, 2.64], [6.07, 0.3, 6.29], [6.87, 5.42, 3.25], [4.91, 2.22, 0.5], [1.92, 5.24, 7.3], [6.44, 7.2, 1.76], [4.24, 8.42, 2.02], [5.97, 3.05, 2.75], [7.03, 6.07, 5.74], [5.7, 4.31, 6.5], [9.95, 5.24, 0.61], [4.43, 8.0, 8.42], [5.7, 0.97, 8.9], [0.63, 4.51, 3.11], [1.33, 9.87, 9.72], [7.26, 3.32, 4.7], [4.49, 5.61, 2.49], [4.93, 9.43, 4.29], [0.72, 0.68, 4.54], [1.43, 10.16, 7.22], [8.38, 8.65, 6.33], [0.4, 8.28, 3.16], [2.35, 3.19, 8.85], [7.29, 8.0, 4.11], [4.26, 6.41, 0.39]], "Nb": [[6.15, 4.61, 0.63], [0.29, 0.05, 1.84], [0.87, 2.23, 6.83], [7.3, 1.45, 1.08], [3.32, 3.47, 6.16], [0.02, 7.72, 0.5], [1.95, 7.58, 8.0], [3.28, 3.3, 2.87], [3.35, 9.06, 6.06], [2.06, 6.13, 1.92], [4.52, 0.73, 2.44], [0.05, 1.93, 9.9], [7.15, 9.2, 8.47], [8.6, 3.91, 2.16], [4.1, 5.35, 8.52], [9.65, 6.36, 6.7]]}}, "density": {"method": "The volume that VASP's r²SCAN gave after the learned potential's quench.", "known_error": "Against 31 measured amorphous metals it was 3% high on average, and its root-mean-square error in a change was 9%.", "g_per_cm3": 8.42}}